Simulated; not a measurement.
{"title": "A matched pair for the selective deposition of Ru: RuO₄, with C₆H₆ as the inhibitor, on Ru(0001) and on SiOCH", "precursor": "RuO₄ [ruthenium tetroxide]", "inhibitor": "C₆H₆ [benzene]", "series": ["Selective deposition: RuO₄ [ruthenium tetroxide], after each inhibitor, on two surfaces. The first is bare Ru(0001), and the second is methylated amorphous SiO₂ (a model of SiOCH), with 2.8 Si–CH₃ and 1.4 OH per nm²"], "method": "Plane-wave PAW DFT, on periodic slabs. Learned potentials quenched any glass and proposed the poses and paths, and r²SCAN+rVV10 refined the lowest, so it gives the structures, bond lengths and charges. The other functionals' energies are single points on those structures, with hybrids only where the slab has a gap. A lower pose or path may exist, and only a few sorts of first reaction were searched. On a layer those were up to three sorts at what is left of the surface, and one attack on the inhibitor.", "known_errors": "Such calculations failed our test of whether they predict a measured selectivity. A kinetic rule, which we fixed beforehand, turned their energies into a call of growth on one surface, on the other, or with no selectivity. It was right for 22 of 50 published cases (44%), where always saying “no selectivity” is right for 25. Of the 25 selective cases it got 6 and had 3 backwards, and it called 9 of the other 25 selective. Where all the functionals agreed it was right for 19 of 38. On 24 further cases it got 11, as does that same guess. This tests the slabs, the energies and that rule together, and says nothing of any one energy's accuracy. The simpler comparisons of rates that are given here weren't tested themselves, and neither they nor the methods' agreement should be read as a forecast of whether or where a film grows. Each surface is one small, ideal patch, which is taken to stay as it is. A rate is that of the most reactive site that was found, however scarce, so a face with few such sites can seem as reactive as one with many. Steps, grain boundaries, dirt, later reactions, the precursor's decomposition in the gas and the growth of nuclei are left out, so a ratio of first steps' rates isn't a film's selectivity. This method's transition states missed our check against measurements: r²SCAN+rVV10 put 18 of 19, mostly of small molecules on silicon and metals, lower against the gas than experiments do, and was off by 0.38 eV on average (76% of their mean size, or 3.7 decades in a rate at 250 °C), and rev-vdW-DF2 by 0.30 eV (59%). A second check judged r²SCAN+rVV10's mean errors by pass marks that we fixed beforehand. Its measurements are mostly of small molecules, and its desorptions mostly of weakly bound ones, near 200 K. The 55 free-energy barriers to desorption from metals were 22% off, mostly too high, which passes, but is no better than guessing one value for all (rev-vdW-DF2 was 30% off, mostly too low, and misses). Without Au and Ag r²SCAN+rVV10's error is 32%, which would miss. The 31 on bare oxides and graphite were 18% off, which passes (rev-vdW-DF2 was 29% off, and misses). The 20 prefactors of desorption were 1.5 decades off, mostly too high, which only just passes, but is no better than guessing one value for all. The 16 free-energy barriers to a first reaction on metals were 26% off, mostly too low, which misses (rev-vdW-DF2 was 26% off, mostly too low, and misses). The 14 free-energy barriers to a layer's decomposition on metals were 51% off, mostly too high, which misses, and is no better than guessing one value for all (rev-vdW-DF2 was 50% off, and misses). The worst was four times too high, in a perfect layer that left its fragments no free site, and 3 more layers gave no value. The 10 chances that a precursor reacts at a collision were 4.2 decades off, too high in 8, which misses, and is no better than guessing one value for all (rev-vdW-DF2 was 4.0 decades off, too high in 8, and misses). About half of those references are our estimates from the dose that saturates a face, whereas the calculation is for its best site. The 12 chances that H₂ or CH₄ reacts at a collision with a metal were 1.6 decades off, too high in 12, which passes (rev-vdW-DF2 was 1.0 decades off, too high in 10, and passes). The 43 full layers' densities were 27% off, which misses. On metals the outcome was right for 42 of 43 molecules that react on heating, and 18 of 27 that leave whole, which misses. Another 5 of its slowest cases hadn't ended. No rate was checked for a precursor of Mo, Ru or Hf, on a native oxide, or for any precursor on a layer. The SiOCH slab may not be in its lowest form. ", "definitions": "Energies are electronic ones, in eV, with no zero-point term. A binding energy, a top and a reaction energy count from the surface and the molecule apart, and are negative where they lie lower. A reaction's top is its highest saddle, or what stands in for one, and its products may lie higher still. Its barrier is that top above the whole molecule's bound state, as it's given. No barrier was searched between that state and the gas or a path's start, so the desorption barrier is taken as the binding's size. A reaction's values are those of the site where its path was followed, and its product may lie lower at another. A table of the fastest reaction's rates takes each method's own fastest at each temperature. But on a layer each reaction's way in from the gas was followed too, and gives the top where it's the harder step. A star marks what is bound to the surface, and ·H a molecule or ligand that has taken up a hydrogen.", "rates": {"about": "Rates are by transition-state theory, from each named method's energies on r²SCAN+rVV10's structures, with a value for each temperature. The spread is the range of the methods' logarithms. rev-vdW-DF2 and optB88-vdW are close kin, so their agreement shows little. Gases are ideal, with their translation, rigid rotation, symmetry number and spin. Calculated vibrations are r²SCAN+rVV10's harmonic ones, of the whole molecule and of the surface's light atoms that it engages. A small imaginary one counts as real, and any under 50 cm⁻¹ is raised to that. Vibrations from the clean face are r²SCAN+rVV10's harmonic ones for the same sort of state without the inhibitor, so they leave out any entropy that crowding takes. Estimated vibrations come from a rule of ours, which turns a gas's rigid motions into soft vibrations and is fitted to calculated ones, so their prefactors are only typical ones. On 919 calculated states, most of them outside that fit, it misses the free energy's thermal part by 12% on average (about 13-fold in a rate at 280 °C), and by far more with bulky ligands, so it's shifted to match a like calculated state where there is one. Every site is taken to cover 0.2 nm², to match the calculated one, to ignore its neighbours and to trap each molecule that strikes it while it's empty. Desorption follows from that by detailed balance. “At once” marks a constant over kT/h, about 10¹³ s⁻¹, where this theory fails and no spread is given. A reaction's rate is how fast an unreacted site is converted for good, if that were its only reaction. A product can fall back until its by-product leaves, or until a further step uses it up, which is assumed to take a second. Only the time that a site spends unreacted is counted, so a rate can exceed that step's. A reaction with no barrier, whose product lies below the bound molecule, is taken straight from the gas, with no wait as that molecule, so its rate is an upper limit. An H atom that splits off an arriving molecule on a metal is assumed not to return. The rate includes the wait for a molecule, so it can't exceed the collisions, and methods that all reach that limit may still differ on the barrier. Tunnelling, other conformers and a weakly bound molecule's free gliding are left out, so the spread isn't the whole error. These are single steps on an ideal face, and not rates of growth.", "celsius": [150, 250, 350], "pressures_Pa": {"precursor": 10, "inhibitor": 100}}, "surfaces": {"Ru(0001)": {"is": "bare Ru(0001)", "work_function_eV": {"r²SCAN+rVV10": 5.15}}, "SiOCH": {"is": "methylated amorphous SiO₂ (a model of SiOCH), with 2.8 Si–CH₃ and 1.4 OH per nm²", "note": "This is one patch of 1.5 nm² of one glass, whose sites differ from each other and from other patches'. It has strained small rings, and hollows about 5 Å deep. Its methyls are all on top, where a real low-k film also has them inside, and often pores.", "slab's_band_edges_from_the_vacuum_eV": {"r²SCAN+rVV10": {"highest_filled": -7.73, "lowest_empty": -1.43}, "HSE06-D3(BJ)": {"highest_filled": -8.57, "lowest_empty": -1.24}}}}, "precursor_on_the_clean_surfaces": {"Ru(0001)": {"cell": "1.01 nm², 64 atoms before the gas, 3×3 k-points and 540 eV", "doubts": ["Some of these results are doubtful; see the notes after them."], "whole_molecule": {"held_by": "9 bonds between its O and the face's Ru and 1 bond between its Ru and the face's Ru", "shortest_distances_Å": {"its O to the face's Ru": 2.13, "its Ru to the face's Ru": 2.78}, "its_most_stretched_bond": "Ru–O, by 17%", "bader_charge_of_the_bound_molecule_e": -1.9, "binding_energy_eV": {"r²SCAN+rVV10": -4.76, "rev-vdW-DF2": -4.09, "optB88-vdW": -4.15, "spread": "0.67 eV (14%)"}, "vibrations": "calculated", "desorption": {"log10_prefactor_per_second_at_250_C": 16.8, "log10_rate_constant_per_second": {"r²SCAN+rVV10": [-39.2, -28.5, -21.2], "rev-vdW-DF2": [-31.1, -21.9, -15.7], "optB88-vdW": [-31.9, -22.5, -16.2], "spread": [8.1, 6.6, 5.5]}}}, "fastest_reaction_by_r²SCAN+rVV10_at_250_C": {"equation": "RuO₄ → RuO₃* + O*", "doubts": ["Some of these results are doubtful; see the notes after them."], "sort": "scission of its Ru–O bond", "lengths_at_its_top_Å": {"Ru–O, parting": 2.31}, "bader_charge_of_the_gas's_atoms_at_its_end_e": -2.4, "barrier_eV": "Its top lies below the bound state that is given.", "top_eV": {"r²SCAN+rVV10": -5.26, "rev-vdW-DF2": -4.54, "optB88-vdW": -4.56, "spread": "0.72 eV (14%)"}, "reaction_energy_eV": {"r²SCAN+rVV10": -5.64, "rev-vdW-DF2": -4.83, "optB88-vdW": -4.86, "spread": "0.81 eV (14%)"}, "vibrations": "calculated", "notes_on_the_results": {"doubts": ["One of its bonds parts where no saddle was located, so its saddle is that of another stage.", "Its reaction energy is that of a lower form of the product, to which no way was calculated."]}}, "log10_rate_of_the_fastest_reaction_per_site_per_second": {"r²SCAN+rVV10": [4.3, 4.3, 4.2], "rev-vdW-DF2": [4.3, 4.3, 4.2], "optB88-vdW": [4.3, 4.3, 4.2], "spread": [0.0, 0.0, 0.0]}, "notes_on_the_results": {"doubts": ["The search for poses also met a reacted state (RuO₄ → RuO₂* + O* + O*) at about -6.7 eV in r²SCAN+rVV10, below the bound molecule and every product on the surface that is given. No path to it is given, so the molecule may be held more firmly than these values and rates suggest.", "One of its paths starts from a minimum at about -5.3 eV in r²SCAN+rVV10, which lies below the bound molecule but wasn't counted as whole. A molecule that settles there is held more firmly, and may face higher barriers, than is given."]}}, "SiOCH": {"cell": "1.45 nm², 109 atoms before the gas, 1×1 k-points and 540 eV", "doubts": ["Some of these results are doubtful; see the notes after them."], "whole_molecule": {"held_by": "1 hydrogen bond between its O and the face's H", "shortest_distances_Å": {"its O to the face's H": 2.04}, "bader_charge_of_the_bound_molecule_e": -0.03, "binding_energy_eV": {"r²SCAN+rVV10": -0.6, "rev-vdW-DF2": -0.48, "optB88-vdW": -0.69, "HSE06-D3(BJ)": -0.7, "ωB97M-V": -0.58, "spread": "0.22 eV (37%)"}, "vibrations": "calculated", "desorption": {"log10_prefactor_per_second_at_250_C": 15.4, "log10_rate_constant_per_second": {"r²SCAN+rVV10": [9.5, 10.7, 11.4], "rev-vdW-DF2": [11.0, 11.9, 12.5], "optB88-vdW": [8.5, 9.8, 10.7], "HSE06-D3(BJ)": [8.4, 9.8, 10.6], "ωB97M-V": [9.8, 10.9, 11.6], "spread": [2.6, 2.1, 1.9]}}}, "fastest_reaction_by_r²SCAN+rVV10_at_250_C": {"equation": "C–H* + RuO₄ → C–(RuO₄·H)*", "doubts": ["Some of these results are doubtful; see the notes after them."], "sort": "addition of the face's C–H to two of its oxo ligands", "lengths_at_its_top_Å": {"C–H, parting": 1.49, "H–O, forming": 1.12, "O–C, forming": 2.27}, "bader_charge_of_the_gas's_atoms_at_its_end_e": -1.21, "barrier_eV": {"r²SCAN+rVV10": 1.39, "rev-vdW-DF2": 1.3, "optB88-vdW": 1.37, "HSE06-D3(BJ)": 1.3, "ωB97M-V": 1.37, "spread": "0.09 eV (6%)"}, "top_eV": {"r²SCAN+rVV10": 0.78, "rev-vdW-DF2": 0.83, "optB88-vdW": 0.68, "HSE06-D3(BJ)": 0.6, "ωB97M-V": 0.79, "spread": "0.23 eV (29%)"}, "reaction_energy_eV": {"r²SCAN+rVV10": -1.36, "rev-vdW-DF2": -1.07, "optB88-vdW": -1.23, "HSE06-D3(BJ)": -2.16, "ωB97M-V": -2.54, "spread": "1.47 eV (108%)"}, "vibrations": "calculated", "log10_prefactor_per_second_at_250_C": 11.5, "notes_on_the_results": {"doubts": ["Its reaction energy is that of a lower form of the product, to which no way was calculated."]}}, "log10_rate_of_the_fastest_reaction_per_site_per_second": {"r²SCAN+rVV10": [-8.9, -7.2, -6.0], "rev-vdW-DF2": [-9.5, -7.7, -6.4], "optB88-vdW": [-7.7, -6.3, -5.2], "HSE06-D3(BJ)": [-6.7, -5.4, -4.5], "ωB97M-V": [-9.0, -7.3, -6.1], "spread": [2.8, 2.3, 1.9]}, "other_reactions": [{"equation": "O–H* + RuO₄ → O–RuO₃(OH)*", "r²SCAN+rVV10": {"top_eV": 0.74, "reaction_energy_eV": 0.54}, "notes_on_the_results": {"doubts": ["At 250 °C its product mostly falls back."]}}], "notes_on_the_results": {"doubts": ["The search for poses also met a reacted state at about -1.7 eV in r²SCAN+rVV10, below the bound molecule and every product on the surface that is given. No path to it is given, so the molecule may be held more firmly than these values and rates suggest."]}}}, "inhibitor_on_the_clean_surfaces": {"Ru(0001)": {"cell": "1.01 nm², 64 atoms before the gas, 3×3 k-points and 510 eV", "whole_molecule": {"held_by": "3 bonds between its C and the face's Ru", "shortest_distances_Å": {"its C to the face's Ru": 2.14}, "its_most_stretched_bond": "C–C, by 4%", "bader_charge_of_the_bound_molecule_e": -0.39, "binding_energy_eV": {"r²SCAN+rVV10": -2.77, "rev-vdW-DF2": -2.39, "optB88-vdW": -2.13, "spread": "0.64 eV (23%)"}, "vibrations": "calculated", "desorption": {"log10_prefactor_per_second_at_250_C": 16.9, "log10_rate_constant_per_second": {"r²SCAN+rVV10": [-16.2, -9.8, -5.6], "rev-vdW-DF2": [-11.6, -6.1, -2.5], "optB88-vdW": [-8.5, -3.6, -0.4], "spread": [7.7, 6.2, 5.2]}}}, "fastest_reaction_by_r²SCAN+rVV10_at_250_C": {"equation": "C₆H₆ → C₆H₅* + H*, by C–H scission", "doubts": ["Some of these results are doubtful; see the notes after them."], "sort": "scission of one of its C–H bonds", "lengths_at_its_top_Å": {"C–H, parting": 1.64}, "bader_charge_of_the_gas's_atoms_at_its_end_e": -0.83, "barrier_eV": {"r²SCAN+rVV10": 0.87, "rev-vdW-DF2": 0.85, "optB88-vdW": 0.91, "spread": "0.06 eV (7%)"}, "top_eV": {"r²SCAN+rVV10": -1.9, "rev-vdW-DF2": -1.54, "optB88-vdW": -1.22, "spread": "0.68 eV (36%)"}, "reaction_energy_eV": {"r²SCAN+rVV10": -2.45, "rev-vdW-DF2": -2.05, "optB88-vdW": -1.72, "spread": "0.73 eV (30%)"}, "vibrations": "calculated", "log10_prefactor_per_second_at_250_C": 13.0, "notes_on_the_results": {"doubts": ["By r²SCAN+rVV10 at 250 °C its H could return within a second, so its rate holds only if that H is carried off."]}}, "log10_rate_of_the_fastest_reaction_per_site_per_second": {"r²SCAN+rVV10": [4.0, 5.3, 5.4], "rev-vdW-DF2": [4.3, 5.3, 5.4], "optB88-vdW": [3.6, 5.1, 5.4], "spread": [0.7, 0.2, 0.0]}}, "SiOCH": {"cell": "1.45 nm², 109 atoms before the gas, 1×1 k-points and 540 eV", "whole_molecule": {"held_by": "no bond or hydrogen bond, going by distances", "shortest_distances_Å": {"its C to the face's H": 2.63}, "bader_charge_of_the_bound_molecule_e": 0.03, "binding_energy_eV": {"r²SCAN+rVV10": -0.58, "rev-vdW-DF2": -0.53, "optB88-vdW": -0.75, "HSE06-D3(BJ)": -0.7, "ωB97M-V": -0.65, "spread": "0.22 eV (38%)"}, "vibrations": "calculated", "desorption": {"log10_prefactor_per_second_at_250_C": 15.1, "log10_rate_constant_per_second": {"r²SCAN+rVV10": [9.5, 10.6, 11.3], "rev-vdW-DF2": [10.0, 11.0, 11.6], "optB88-vdW": [7.4, 8.9, 9.8], "HSE06-D3(BJ)": [8.1, 9.4, 10.3], "ωB97M-V": [8.7, 9.9, 10.7], "spread": [2.6, 2.1, 1.8]}}}, "reactions": "None was found, of the sorts that are searched."}}, "inhibitor_layers": {"Ru(0001)": {"form": "a layer of whole C₆H₆ molecules (C₆H₆ → C₆H₆*)", "molecules_in_the_cell": 4, "molecules_per_nm2": 2.5, "height_Å": 2.7, "bonds_to_the_face": {"C–Ru": {"for_each_molecule": 6.0, "mean_Å": 2.24}}, "share_of_the_face_hidden_from_above": 0.86, "widest_opening_from_above_Å": 1.4, "widest_opening_with_one_missing_Å": 4.4, "energy_of_adding_the_first_eV": {"r²SCAN+rVV10": -2.83, "rev-vdW-DF2": -2.46, "optB88-vdW": -2.21, "spread": "0.62 eV (22%)"}}, "SiOCH": {"no_layer": "No layer was built, since by r²SCAN+rVV10 the whole molecule leaves within a second even at 100 °C, and no reaction that was found would leave a lasting product within an hour at 1 kPa and up to 400 °C."}}, "precursor_on_a_full_layer": {"Ru(0001)": {"note": "These take the layer as given, though r²SCAN+rVV10 doesn't show it to stay at 350 °C.", "cell": "1.57 nm², with 148 atoms in the slab and its layer, 2×2 k-points and a cutoff of 540 eV", "not_searched": ["No further reaction was searched, since in the learned potential the precursor reacts freely with the face itself."], "whole_molecule": {"held_by": "bonding of its O to the face's Ru", "shortest_distances_Å": {"its O to the face's Ru": 2.19}, "height_of_its_Ru_above_the_undisturbed_layer's_highest_heavy_atom_Å": 1.4, "bader_charge_of_the_bound_molecule_e": -1.34, "binding_energy_eV": {"r²SCAN+rVV10": -2.21, "rev-vdW-DF2": -1.54, "optB88-vdW": -1.71, "spread": "0.67 eV (30%)"}, "vibrations": "estimated", "desorption": {"log10_prefactor_per_second_at_250_C": 17.2, "log10_rate_constant_per_second": {"r²SCAN+rVV10": [-8.6, -3.6, -0.3], "rev-vdW-DF2": [-0.6, 2.9, 5.1], "optB88-vdW": [-2.6, 1.2, 3.8], "spread": [8.0, 6.5, 5.4]}}}, "fastest_reaction_by_r²SCAN+rVV10_at_250_C": {"equation": "RuO₄ → RuO₃* + O*", "doubts": ["Some of these results are doubtful; see the notes after them."], "sort": "scission of its Ru–O bond", "reaction_energy_eV": {"r²SCAN+rVV10": -4.75, "rev-vdW-DF2": -4.11, "optB88-vdW": -4.46, "spread": "0.64 eV (13%)"}, "vibrations": "from the clean face and estimated", "notes_on_the_results": {"doubts": ["No barrier was found on the path to its product, so its rate is an upper limit.", "That nothing hinders its way from the gas is the learned potential's finding alone.", "The search moved inhibitors by up to 4.9 Å across the face, and the energies include that. No barrier to those moves was calculated, so the layer may block more than this shows.", "Other bonds changed too, or an inhibitor was pushed up, and the energies include that."]}}, "log10_rate_of_the_fastest_reaction_per_site_per_second": {"r²SCAN+rVV10": [4.3, 4.3, 4.2], "rev-vdW-DF2": [4.3, 4.3, 4.2], "optB88-vdW": [4.3, 4.3, 4.2], "spread": [0.0, 0.0, 0.0]}}}, "precursor_on_a_layer_with_one_molecule_missing": {"Ru(0001)": {"note": "These take the layer as given, though r²SCAN+rVV10 doesn't show it to stay at 350 °C.", "cell": "1.57 nm², with 136 atoms in the slab and its layer, 2×2 k-points and a cutoff of 540 eV", "not_searched": ["No further reaction was searched, since in the learned potential the precursor reacts freely with the face itself.", "The products of scission of its Ru–O bond didn't keep their bonds as DFT relaxed them."], "whole_molecule": {"held_by": "bonding of its O to the face's Ru", "shortest_distances_Å": {"its O to the face's Ru": 1.96}, "height_of_its_Ru_above_the_undisturbed_layer's_highest_heavy_atom_Å": 0.6, "bader_charge_of_the_bound_molecule_e": -1.57, "binding_energy_eV": {"r²SCAN+rVV10": -4.82, "rev-vdW-DF2": -4.22, "optB88-vdW": -4.37, "spread": "0.60 eV (12%)"}, "vibrations": "estimated", "desorption": {"log10_prefactor_per_second_at_250_C": 17.7, "log10_rate_constant_per_second": {"r²SCAN+rVV10": [-39.5, -28.6, -21.1], "rev-vdW-DF2": [-32.3, -22.7, -16.3], "optB88-vdW": [-34.1, -24.2, -17.5], "spread": [7.2, 5.9, 4.8]}}}, "fastest_reaction_by_r²SCAN+rVV10_at_250_C": {"equation": "RuO₄ → its products* (Ru–O parted)", "doubts": ["Some of these results are doubtful; see the notes after them."], "sort": "the reaction of a pose as DFT relaxed it", "reaction_energy_eV": {"r²SCAN+rVV10": -6.02, "rev-vdW-DF2": -5.32, "optB88-vdW": -5.4, "spread": "0.70 eV (12%)"}, "vibrations": "estimated", "notes_on_the_results": {"doubts": ["No barrier was found on the path to its product, so its rate is an upper limit.", "That nothing hinders its way from the gas is the learned potential's finding alone."]}}, "log10_rate_of_the_fastest_reaction_per_site_per_second": {"r²SCAN+rVV10": [4.3, 4.3, 4.2], "rev-vdW-DF2": [4.3, 4.3, 4.2], "optB88-vdW": [4.3, 4.3, 4.2], "spread": [0.0, 0.0, 0.0]}}}, "comparison": {"about": "These are calculated steps on ideal slabs, and no forecast of whether or where a film grows, even where the methods agree. A rule that we built on such steps called 22 of 50 published cases of selective deposition rightly (44%), where always saying “no selectivity” gets 25. What follows comes from the same states as the rates above. The precursor's uptake is how often an empty site gains it for at least a second. Where the bound molecule stays that long, every collision is assumed to count, less any that a calculated saddle before that state turns back. Otherwise it's the collisions times the chance of its likeliest reaction that leaves its central atom there. It has a range where a product can fall back or carry that atom off, or where the whole molecule, if it ignored its neighbours, would fill most sites but leaves within a second, as the further step that uses that state up takes a second or no time. Where r²SCAN+rVV10 has a by-product leave within that second, its calculated exit is the further step, and gives no range. By our own criterion the inhibitor stays where a lone molecule takes the layer's form within 100 s at 100 Pa, and then can't return to the gas within a second. A form that loses an H to a metal, or an acidic one to a bare metallic nitride's N or a metal's adsorbed O (whose hop to the metal is assumed), stays instead unless it's over 0.2 eV uphill in free energy, with that H adsorbed or gone as H₂ at 0.1 Pa, and always where we lack the H's energy. The layer is then taken to be complete, unless heat removes one of its molecules, or takes one over the top of a scission on a metal (other than a β hydrogen's), within a second, which may only thin it, and the precursor then has no rate. Nor has it where a form that wouldn't last crosses such a top, or loses one of two fragments other than H, sooner than it returns to the gas. Otherwise, where no form stays the surface is taken to be clean, though a few molecules may still break there, and where only another form does, whose layer wasn't calculated, the precursor has no rate. A layer is full by our own cut-off on what a further molecule gains, and a missing molecule's site is as it was before the inhibitor came. Further bonds, cross-links and reactions of a molecule's leftover ligands are left out, and only a few sorts of loss were searched. A form that has given off a by-product is assumed not to return, though on a hydroxylated oxide it might, by taking a neighbouring OH's proton.", "the_inhibitor's_fate": {"Ru(0001)": {"r²SCAN+rVV10": ["stays", "stays", "is thinned by heat"], "rev-vdW-DF2": ["stays", "is thinned by heat", "is thinned by heat"], "optB88-vdW": ["stays", "is thinned by heat", "is thinned by heat"]}, "SiOCH": {"r²SCAN+rVV10": ["doesn't stay", "doesn't stay", "doesn't stay"], "rev-vdW-DF2": ["doesn't stay", "doesn't stay", "doesn't stay"], "optB88-vdW": ["doesn't stay", "doesn't stay", "doesn't stay"], "HSE06-D3(BJ)": ["doesn't stay", "doesn't stay", "doesn't stay"], "ωB97M-V": ["doesn't stay", "doesn't stay", "doesn't stay"]}}, "log10_of_the_precursor's_uptake_on_Ru(0001)_over_that_on_SiOCH": {"without the inhibitor": {"r²SCAN+rVV10": [13.2, 11.5, 10.2], "rev-vdW-DF2": [13.8, 11.9, 10.6], "optB88-vdW": [12.0, 10.5, 9.5], "spread": [1.8, 1.4, 1.1]}}, "at_250_C": {"the inhibitor": "By r²SCAN+rVV10, on Ru(0001) the inhibitor stays, and on SiOCH it doesn't stay. On Ru(0001) the full layer's last molecule desorbs in about 10^0 s. On Ru(0001) no rate is given for the layer's loss by H₂. By rev-vdW-DF2 and optB88-vdW, on Ru(0001) it is thinned by heat. The film's own surface is like Ru(0001), so in this model further doses of the inhibitor would fare on the film as they do there.", "without the inhibitor": "By r²SCAN+rVV10, on Ru(0001) the precursor binds by 4.8 eV and stays, and is assumed to be taken up at every collision, which is an upper limit, as any barrier on its way in is left out. On SiOCH the precursor is taken up by reacting (C–H* + RuO₄ → C–(RuO₄·H)*), at about 10^-7 s⁻¹. On SiOCH a reaction whose path wasn't found could be faster. Its calculated uptake is at least tenfold faster on Ru(0001) by all 3 methods."}}, "run_times": {"about": "Measured hours of all the calculations that this pair draws on, most of which other records share. A card is a GPU.", "programs": ["dft", "dft", "PET-MAD-S 1.6.0", "simple-dftd3 1.7"], "r²SCAN+rVV10": {"core_hours": 486.48}, "rev-vdW-DF2": {"core_hours": 64.89}, "optB88-vdW": {"core_hours": 90.64}, "HSE06-D3(BJ)": {"core_hours": 0.09, "card_hours": 0.06}, "ωB97M-V": {"core_hours": 0.2, "card_hours": 0.12}, "searches, and other runs": {"core_hours": 143.22, "card_hours": 0.08}}}